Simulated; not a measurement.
{"formula": "Ca3Pd2P4", "space_group": "C2/m", "property": "surface energy and work function", "of": {"face": "(0 1 0)", "termination": "Ca3Pd2P4, with Ca3Pd2P4 at 2.06 Å beneath it as cut"}, "method": {"name": "r²SCAN on a slab", "program": "dft", "known_error": "In our r²SCAN tests, work functions were 0.2 eV too low on average and up to 0.7 (37 faces of 16 crystals), and five elements' mean surface energies within 21% of measurement; compounds' are untested."}, "notes": ["The surface stress is rough: in our test on one face of a metal, it went from 0.8 to 1.9 N/m with the mesh and the thickness.", "The cut breaks 18.9 Ca–P (3.10 to 3.13 Å), 4.7 Pd–P (2.37 Å) and 2.4 P–P (2.35 Å) bonds per nm², for the two new faces together.", "The slab is bare and stoichiometric. A learned potential (PET-OMat) chose its cut and starting positions, from which r²SCAN relaxed it. A reconstruction may have been missed, and no other thickness was tried."], "structure": {"cell": {"a": 10.723, "b": 4.12, "c": 7.989, "beta": 99.3}, "sites": [["Ca", "2a", 0, 0, 0], ["Ca", "4i", 0.3352, 0, 0.3314], ["Pd", "4i", 0.389, 0, 0.7209], ["P", "4i", 0.054, 0, 0.3919], ["P", "4i", 0.277, 0, 0.9449]], "relaxed_in": "r²SCAN", "starting_structure": "a calculated one from the Alexandria database", "slab": {"atoms": 45, "thickness_A": 10.3, "surface_cell": {"a": 7.99, "b": 10.72, "gamma": 80.7}}}, "values": {"surface_energy_J_per_m2": 1.01, "work_function_eV": 3.33, "tensile_surface_stress_averaged_over_directions_N_per_m": -0.7, "outer_atoms_move_out_from_slab_middle_A": {"Ca": {"least": -0.23, "greatest": -0.08}, "P": {"least": -0.22, "greatest": -0.04}, "Pd": -0.22}}, "ground_state": {"method": "r²SCAN", "program": "dft", "energy_above_hull_meV_per_atom": 10, "magnetic_order": "none"}, "run_times": {"this_property": ["The learned potential PET-OMat, first guess at the structure, which DFT may not use (9 atoms): 10 s on 4 vCPUs (AMD EPYC).", "The learned potential PET-OMat, screening and relaxations of candidate slabs, 3 runs (at most 112 atoms): from 38 s (1 face) to 4.8 min (15 faces) on 16 vCPUs (AMD EPYC), summing to 6.3 min.", "r²SCAN relaxation in a fixed cell, 3 runs (cell with vacuum): from 19 s (18 atoms, 81 k-points, 5 steps) to 46 s (45 atoms, 20 k-points, 8 steps) on 16 vCPUs (AMD EPYC), summing to 1.9 min.", "r²SCAN single point, 6 runs: from 18 s (9 atoms, 1,225 k-points) to 64 s (36 atoms, 49 k-points, cell with vacuum) on 16 vCPUs, summing to 3.9 min.", "Together these used 3.2 vCPU-hours.", "These runs were for 3 cuts of its faces together."]}}